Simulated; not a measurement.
{"formula": "Sc2H4S", "space_group": "R-3m", "property": "orbital make-up of the electronic states", "method": {"name": "r²SCAN, with Löwdin's projections of the states", "program": "our DFT code", "known_error": "In our tests on 61 crystals, our DFT code and VASP agreed within 0.05 eV on a centre and 1 point on a share nine times in ten, but another choice of orbitals often changes a share by 10 to 60% of itself, and typically moves a centre by 0.1 eV, or by 0.3 for an early metal's d and 0.7 for a metal's p."}, "notes": ["Our DFT code projects the states on free atoms' orbitals, made orthogonal by Löwdin's method, and our own script averages over energy, so counts and shares are approximate.", "A shell's centre is the mean energy of the middle 80% of its filled states, over all its element's atoms, and its marks are the means around their 10% and 90% points. Its count includes its share of the bonds, so a formally empty shell has one too.", "Energies are from the Fermi level, and states are counted down to −12 eV, or −17 for Sc 3d and S 3p. A shell may have gaps between its marks, so its centre is a mean and needn't be a level. Weight in a distant band can pull a mark far out, and the centre too.", "Densities of states are of both spins, and are converged to about 5%, except beside narrow peaks and in dips. Those at the Fermi level are averaged over about 0.1 eV, so beside a steep edge they take in its tail.", "The rest of the states lies in shells that aren't named, such as most elements' outer s, or in no orbital, as between the atoms. Most metals' empty p shells aren't projected on, so their neighbours' counts and shares take in part of that weight.", "The d shell of Sc is wide enough to take in part of the neighbours' states, so its weight in the filled states and at the Fermi level can be too high."], "caution": "Some of these results are doubtful; see the notes after them.", "values": {"filled_shells": {"Sc 3d": {"electrons_per_atom": 1.8, "centre_eV": -4.87, "lower_mark_eV": -8.0, "upper_mark_eV": -3.1}, "H 1s": {"electrons_per_atom": 1.2, "centre_eV": -5.67, "lower_mark_eV": -8.3, "upper_mark_eV": -3.4}, "S 3p": {"electrons_per_atom": 4.8, "centre_eV": -4.8, "lower_mark_eV": -7.1, "upper_mark_eV": -3.4}}, "states_at_the_fermi_level_per_eV_per_atom": 0.007, "mean_states_per_eV_per_atom_in_ranges_from_the_fermi_level": {"−1.5 to 0 eV": 0.012, "−0.3 to 0 eV": 0.002, "0 to 0.3 eV": 0.19, "0 to 1.5 eV": 0.55}, "shares_at_the_fermi_level_percent": {"Sc 3d": 94, "S 3p": 2, "H 1s": 1, "the rest": 4}, "states_at_the_fermi_level_per_eV_per_atom_of_its_element": {"Sc 3d": 0.022, "H 1s": 0.0, "S 3p": 0.001}}, "structure": {"cell": {"a": 3.436, "c": 19.682}, "sites": [["Sc", "6c", 0, 0, 0.2424], ["H", "6c", 0, 0, 0.1383], ["H", "6c", 0, 0, 0.4338], ["S", "3a", 0, 0, 0]], "relaxed_in": "r²SCAN", "starting_structure": "a calculated one from the Alexandria database"}, "ground_state": {"method": "r²SCAN", "program": "our DFT code", "energy_above_hull_meV_per_atom": 8, "magnetic_order": "none"}, "notes_on_the_results": {"notes": ["Averaged over about 0.1 eV, the curve that gives the ranges' means has 0.046 at its own Fermi level, so the figures at the Fermi level depend much on how the states are smeared and sampled.", "Within 1.5 eV of the Fermi level the density of states, per eV and atom and averaged over about 0.1 eV, is highest (0.98) at +1.45 eV. Within 1.5 eV of the Fermi level it is lowest (0.002) at −0.20 eV.", "The remaining notes are on the crystal's structure and ground state.", "The ground state's bands, in r²SCAN, touch or overlap only slightly, and that functional can close a real gap."]}, "run_times": {"this_property": ["Our DFT code, r²SCAN single point with density of states (7 atoms, 12×12×12 k-mesh, 22×22×22 k-mesh for the density of states): 10 s on 16 vCPUs (AMD EPYC)."]}}